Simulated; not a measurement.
{"material": "amorphous SiO₂/largely crystalline HfO₂ with an oxide layer of 75% Zr and 25% P", "family": "dipole layers between amorphous silica and largely crystalline hafnia", "design": {"dopant": "P", "codopant": "Zr", "share": 75}, "added_cations_1e14_per_cm2": {"P": 1.81, "Zr": 5.44}, "method": "Learned potentials made this structure. NEP89 quenched the two films, and PET-MAD relaxed them, and then, with every mass set to 25 u, melted the middle of the stack at 5000 K, held it at 3200 K for 4.5 ps, cooled it to 1400 K in 9 ps and then to 100 K, and relaxed it. r²SCAN at 500 eV (PAW, Γ point, dipole correction) then relaxed it for up to 12 steps, towards 0.12 eV/Å. Atoms tagged 0 stayed where the potentials put them, and those tagged 2 moved as one body. The undoped stacks' and crystalline oxides' values were calculated beforehand in the DFT code, with the same PAW files. A threshold shift is the vacuum step of a blank, which is the same stack with a layer of HfO₂, less this stack's. In trials with P alone, no chain of bonds joined the silica to the hafnia in 3 of 16 cells. The shift of such a cell is that of two separate faces with the oxide between them, and not of a bonded gate stack.", "check_against_measurements": "This method missed its check: for six elements, differences between mean shifts were 0.32 V off, where 0.25 was allowed and predicting no change gives 0.44. That supports a large change's direction, and not its size. The other quantities are unchecked. No measured shift was compared for P. No measured shift was compared for Zr.", "limits": "There is no silicon channel, gate metal or fixed charge, and the layer was put at the interface by hand. The potentials have no explicit long-range electrostatics. PET-MAD's energies favour large dipoles more than r²SCAN's do, so it probably exaggerates differences between layers. The slab's free faces can set its gap. The melt's height is fixed by an assumed volume for each oxide, which the added thickness mostly repeats.", "note": "This is one small glass. Its step scatters from glass to glass by 0.6 to 1.2 V, depending on the layer, so only the mean of many is a prediction. A state's shares are as the DFT code divides it among the atoms, and another division would give other shares.", "zero_of_the_shifts": "The blank only adds HfO₂ to HfO₂, which should shift nothing, yet its vacuum step lies 0.26 ± 0.05 V from that of the stack with no layer, for an unknown cause. So the zero of these shifts is unsure by about that much, and those from the blank were mostly more negative than the measured ones. This layer's mean shift is negative from the blank and positive from the stack with no layer, so the calculation doesn't show which way it moves a threshold.", "threshold_shift_of_all_cells_V": {"mean": -0.114, "standard_error": 0.075, "cells": 125, "mean_from_the_stack_with_no_layer": 0.138}, "r2SCAN": {"vacuum_step_hafnia_less_silica_eV": -1.327, "slab_gap_eV": 3.909, "highest_filled_state_shares": {"Si": 0.0, "O": 0.95, "Hf": 0.03, "Zr": 0.01, "P": 0.0}, "lowest_empty_state_shares": {"Si": 0.0, "O": 0.41, "Hf": 0.54, "Zr": 0.06, "P": 0.0}, "threshold_shift_V": -0.756, "largest_force_left_eV_per_angstrom": 0.079, "dopants": {"P": {"effective_coordination_number": 3.97, "oxygen_bond_angstrom": 1.53, "share_of_its_oxygens_on_Si": 0.38, "share_of_its_oxygens_on_Hf": 0.38}, "Zr": {"effective_coordination_number": 5.31, "oxygen_bond_angstrom": 2.074, "share_of_its_oxygens_on_Si": 0.33, "share_of_its_oxygens_on_Hf": 0.74}}, "Si_O_Si_bridges": 41, "oxygens_on_one_Si": 14, "O_O_bonds": 0}, "structure_from_the_learned_potentials": {"cell_angstrom": [10.5, 10.5, 29.0], "elements": "Si Si Si O O Si O Si O O O O O Si O Si O Si O O O Si O O Si O O O O O Si Si Si O Si Si O Si O O O O Si O Si O O O O O Si Si O O O Si Si O O O Si O O Si O O O O O O O O Hf O O O Hf O O O O O O O O O O O Hf Hf O O O O Hf O Hf Hf Hf Hf Hf O O O O Hf O Hf O Hf Hf O O O O Hf O O Hf O Hf Hf Hf O O Hf Hf O Hf Hf O O O O Hf O O O O O O O O O O Zr P O Zr O Zr O O O O O O O Zr O O Zr P O Zr O O O O", "tags": "1000001001111010101000100000111111001100000110100011111111101111011010001222122122122221111112211121212112121222112111222112211122122121112212211111111111111111111111111", "positions_angstrom": [[4.509, 7.709, 11.253], [4.351, 6.326, 8.675], [2.448, 8.462, 7.826], [2.838, 4.144, 5.986], [7.627, 9.33, 5.128], [5.653, 1.527, 7.575], [5.32, 0.536, 8.778], [7.677, 0.293, 5.823], [6.146, 0.677, 6.256], [9.864, 0.604, 17.52], [7.716, 3.826, 13.24], [3.967, 6.516, 10.261], [3.766, 7.795, 12.692], [7.079, 5.138, 5.928], [9.09, 9.141, 12.676], [1.261, 4.443, 6.236], [2.007, 4.18, 10.586], [0.442, 7.311, 6.177], [4.36, 9.11, 10.486], [1.574, 8.473, 6.443], [0.241, 3.421, 5.435], [9.214, 2.897, 5.751], [7.38, 8.706, 14.66], [8.537, 1.519, 5.092], [8.112, 7.9, 5.758], [5.745, 7.101, 8.517], [7.882, 7.853, 7.379], [10.353, 6.924, 7.628], [10.346, 3.155, 9.958], [8.545, 2.968, 17.655], [0.149, 7.322, 9.2], [9.583, 7.851, 11.84], [7.191, 6.376, 11.282], [0.245, 5.855, 9.881], [7.291, 6.694, 8.368], [4.309, 4.074, 6.664], [7.7, 5.826, 16.206], [8.916, 9.156, 14.303], [3.362, 9.729, 8.174], [4.557, 2.524, 6.977], [8.149, 4.062, 5.367], [8.451, 0.153, 7.24], [8.473, 1.536, 8.109], [9.707, 8.16, 10.241], [4.082, 10.368, 9.542], [7.405, 5.312, 7.52], [1.46, 8.269, 9.109], [3.285, 7.091, 7.74], [7.002, 2.208, 8.179], [9.685, 7.836, 5.324], [4.015, 7.795, 14.298], [6.192, 9.299, 15.617], [7.873, 6.425, 9.804], [2.172, 5.316, 13.11], [6.529, 0.304, 15.96], [6.925, 3.514, 11.88], [4.285, 1.775, 11.943], [9.046, 1.152, 9.583], [3.435, 3.079, 12.372], [4.376, 4.826, 8.099], [2.09, 3.949, 12.24], [6.096, 7.522, 11.523], [5.804, 2.383, 11.715], [0.83, 4.404, 9.502], [0.984, 4.418, 7.856], [3.644, 1.073, 10.569], [4.322, 0.768, 13.166], [9.368, 2.627, 7.349], [6.76, 2.943, 15.553], [7.318, 6.586, 5.194], [1.026, 5.926, 5.598], [5.529, 4.662, 5.739], [2.52, 9.774, 20.074], [3.792, 6.356, 22.086], [6.279, 1.109, 23.845], [3.792, 9.855, 22.087], [9.224, 9.673, 19.12], [6.322, 6.356, 21.888], [1.074, 6.352, 21.909], [4.917, 4.696, 20.371], [6.278, 4.607, 23.842], [3.48, 1.102, 23.906], [9.697, 1.128, 20.216], [8.719, 8.103, 23.908], [1.034, 4.602, 23.865], [6.279, 8.112, 23.838], [9.049, 2.849, 22.093], [10.136, 5.461, 15.14], [5.953, 9.698, 19.485], [3.148, 0.654, 14.81], [4.915, 8.042, 20.355], [10.383, 4.549, 20.313], [9.163, 6.169, 18.693], [6.321, 9.863, 21.884], [2.331, 6.353, 23.488], [3.774, 2.993, 18.992], [9.416, 6.937, 16.728], [0.217, 1.549, 13.927], [10.166, 1.1, 22.388], [0.619, 6.431, 19.573], [7.572, 9.854, 23.473], [3.959, 9.648, 18.692], [1.076, 9.854, 21.907], [4.668, 9.233, 14.848], [9.936, 8.025, 14.943], [2.331, 2.851, 23.488], [5.961, 2.316, 17.727], [10.164, 4.6, 22.391], [7.552, 4.108, 19.888], [7.572, 6.353, 23.475], [2.331, 9.853, 23.489], [9.048, 9.851, 22.091], [10.212, 8.113, 20.302], [5.253, 1.019, 20.285], [6.324, 2.852, 21.885], [9.287, 2.989, 19.436], [2.36, 7.716, 19.602], [6.055, 6.218, 18.704], [7.572, 2.85, 23.474], [3.479, 8.103, 23.904], [4.91, 4.605, 22.369], [4.047, 6.375, 19.534], [7.553, 6.261, 19.921], [1.076, 2.847, 21.906], [3.794, 2.854, 22.089], [5.652, 2.926, 19.638], [2.444, 8.311, 17.407], [0.862, 6.965, 17.497], [4.909, 8.107, 22.367], [4.911, 1.105, 22.368], [1.639, 0.259, 13.601], [1.035, 8.104, 23.865], [8.718, 4.6, 23.906], [0.865, 3.158, 12.926], [10.165, 8.103, 22.39], [8.989, 8.657, 17.448], [2.128, 1.127, 19.699], [1.132, 9.613, 18.556], [1.035, 1.104, 23.865], [8.721, 1.099, 23.907], [3.826, 6.833, 17.566], [9.049, 6.352, 22.096], [3.478, 4.604, 23.903], [6.055, 8.378, 16.94], [6.41, 4.97, 11.398], [2.081, 3.211, 19.887], [5.45, 2.93, 16.394], [0.729, 2.9, 18.451], [1.263, 1.043, 17.557], [5.041, 6.676, 14.78], [5.72, 6.343, 16.638], [7.491, 0.209, 18.652], [9.401, 2.555, 15.24], [5.04, 4.381, 16.629], [2.556, 7.627, 15.077], [0.493, 7.362, 12.418], [9.224, 0.163, 14.793], [4.328, 2.126, 15.775], [8.176, 1.31, 16.569], [2.524, 10.068, 16.437], [8.09, 3.093, 10.79], [8.434, 4.215, 15.026], [9.35, 2.217, 10.683], [2.328, 5.234, 19.62], [1.018, 6.567, 14.108], [9.704, 1.508, 11.936], [7.571, 8.371, 19.831], [1.514, 1.773, 15.64], [8.49, 6.654, 12.197]]}, "structure_after_r2SCAN": {"cell_angstrom": [10.5, 10.5, 29.0], "elements": "Si Si Si O O Si O Si O O O O O Si O Si O Si O O O Si O O Si O O O O O Si Si Si O Si Si O Si O O O O Si O Si O O O O O Si Si O O O Si Si O O O Si O O Si O O O O O O O O Hf O O O Hf O O O O O O O O O O O Hf Hf O O O O Hf O Hf Hf Hf Hf Hf O O O O Hf O Hf O Hf Hf O O O O Hf O O Hf O Hf Hf Hf O O Hf Hf O Hf Hf O O O O Hf O O O O O O O O O O Zr P O Zr O Zr O O O O O O O Zr O O Zr P O Zr O O O O", "tags": "1000001001111010101000100000111111001100000110100011111111101111011010001222122122122221111112211121212112121222112111222112211122122121112212211111111111111111111111111", "positions_angstrom": [[4.543, 7.68, 11.205], [4.351, 6.326, 8.675], [2.448, 8.462, 7.826], [2.838, 4.144, 5.986], [7.627, 9.33, 5.128], [5.653, 1.527, 7.575], [5.394, 0.45, 8.72], [7.677, 0.293, 5.823], [6.146, 0.677, 6.256], [9.956, 0.553, 17.383], [7.882, 3.821, 13.206], [3.971, 6.488, 10.249], [3.741, 7.726, 12.606], [7.079, 5.138, 5.928], [9.153, 9.061, 12.584], [1.261, 4.443, 6.236], [2.169, 4.154, 10.45], [0.442, 7.311, 6.177], [4.418, 9.09, 10.456], [1.574, 8.473, 6.443], [0.241, 3.421, 5.435], [9.214, 2.897, 5.751], [7.463, 8.466, 14.563], [8.537, 1.519, 5.092], [8.112, 7.9, 5.758], [5.745, 7.101, 8.517], [7.882, 7.853, 7.379], [10.353, 6.924, 7.628], [10.521, 3.053, 9.945], [8.738, 2.985, 17.16], [0.185, 7.271, 9.19], [9.635, 7.756, 11.768], [7.211, 6.321, 11.282], [0.282, 5.801, 9.878], [7.291, 6.694, 8.368], [4.309, 4.074, 6.664], [7.792, 5.706, 16.053], [8.987, 8.958, 14.201], [3.362, 9.729, 8.174], [4.557, 2.524, 6.977], [8.149, 4.062, 5.367], [8.451, 0.153, 7.24], [8.473, 1.536, 8.109], [9.702, 8.102, 10.18], [4.145, 10.342, 9.507], [7.405, 5.312, 7.52], [1.48, 8.238, 9.114], [3.285, 7.091, 7.74], [7.002, 2.208, 8.179], [9.685, 7.836, 5.324], [4.082, 7.647, 14.177], [6.278, 9.115, 15.485], [7.864, 6.384, 9.796], [2.214, 5.146, 13.002], [6.646, 0.117, 15.754], [7.081, 3.489, 11.864], [4.513, 1.779, 11.822], [9.054, 1.154, 9.572], [3.834, 3.213, 12.138], [4.376, 4.826, 8.099], [2.347, 3.828, 12.071], [6.115, 7.471, 11.52], [6.091, 2.239, 11.648], [0.905, 4.371, 9.483], [0.984, 4.418, 7.856], [3.773, 1.1, 10.485], [4.408, 0.762, 13.029], [9.368, 2.627, 7.349], [6.851, 2.661, 15.252], [7.318, 6.586, 5.194], [1.026, 5.926, 5.598], [5.529, 4.662, 5.739], [2.686, 9.535, 19.829], [3.925, 6.094, 21.794], [6.412, 0.847, 23.553], [3.925, 9.593, 21.796], [9.361, 9.484, 18.914], [6.454, 6.094, 21.596], [1.207, 6.09, 21.617], [5.045, 4.427, 20.088], [6.411, 4.345, 23.55], [3.613, 0.84, 23.614], [9.835, 0.931, 19.941], [8.852, 7.841, 23.616], [1.167, 4.34, 23.573], [6.412, 7.85, 23.546], [9.182, 2.587, 21.802], [10.257, 5.268, 15.033], [6.074, 9.375, 18.992], [3.229, 0.45, 14.618], [5.005, 7.832, 20.058], [10.488, 4.275, 20.011], [9.282, 5.934, 18.455], [6.454, 9.601, 21.592], [2.464, 6.091, 23.197], [3.926, 2.743, 18.686], [9.523, 6.762, 16.554], [0.388, 1.327, 13.704], [10.299, 0.838, 22.097], [0.745, 6.184, 19.316], [7.705, 9.592, 23.181], [4.006, 9.368, 18.348], [1.209, 9.592, 21.616], [4.763, 9.078, 14.71], [10.028, 7.823, 14.762], [2.464, 2.589, 23.196], [6.189, 2.125, 17.482], [10.296, 4.338, 22.099], [7.705, 3.818, 19.555], [7.705, 6.091, 23.184], [2.464, 9.591, 23.197], [9.181, 9.589, 21.8], [10.311, 7.858, 20.03], [5.334, 0.708, 19.967], [6.456, 2.59, 21.594], [9.45, 2.764, 19.006], [2.463, 7.484, 19.369], [6.165, 5.979, 18.472], [7.704, 2.588, 23.183], [3.612, 7.841, 23.613], [5.043, 4.343, 22.077], [4.157, 6.127, 19.297], [7.679, 5.994, 19.67], [1.209, 2.585, 21.614], [3.927, 2.592, 21.798], [5.787, 2.628, 19.386], [2.55, 8.097, 17.181], [0.97, 6.745, 17.28], [5.042, 7.845, 22.075], [5.044, 0.843, 22.077], [1.729, -0.076, 13.451], [1.168, 7.842, 23.574], [8.851, 4.338, 23.614], [1.302, 2.772, 12.682], [10.298, 7.841, 22.099], [9.145, 8.519, 17.213], [2.268, 0.884, 19.405], [1.214, 9.399, 18.334], [1.168, 0.842, 23.574], [8.854, 0.837, 23.615], [3.942, 6.601, 17.34], [9.182, 6.09, 21.804], [3.611, 4.342, 23.612], [6.125, 8.27, 16.871], [6.443, 4.909, 11.414], [2.257, 2.966, 19.617], [5.597, 2.687, 16.155], [0.918, 2.71, 18.158], [1.402, 0.813, 17.334], [5.15, 6.546, 14.595], [5.816, 6.104, 16.437], [7.627, 0.028, 18.402], [9.544, 2.3, 14.911], [5.211, 4.158, 16.358], [2.649, 7.448, 14.971], [0.56, 7.245, 12.291], [9.334, -0.073, 14.742], [4.426, 1.879, 15.665], [8.319, 1.1, 16.279], [2.579, 9.865, 16.226], [8.264, 3.218, 10.729], [8.597, 3.99, 15.052], [9.428, 2.224, 10.639], [2.449, 4.99, 19.341], [1.084, 6.42, 13.973], [9.705, 1.496, 11.902], [7.666, 8.113, 19.509], [1.656, 1.591, 15.404], [8.531, 6.592, 12.166]]}, "run_times": ["melt and quench of 2 cells with the learned potential PET-MAD, 64 runs (169 atoms): 2,249 to 5,240 s each on 4 vCPUs (AMD EPYC, Intel Xeon).", "r²SCAN relaxation, 126 runs (169 atoms): 118 to 813 s each on 16 vCPUs (AMD EPYC, Intel Xeon).", "HSE06 single point, 3 runs (169 atoms): 500 to 731 s each on 16 vCPUs (AMD EPYC)."]}